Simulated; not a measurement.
{"material": "amorphous P₀.₆Ta₀.₄O₂.₅ on GaN", "family": "amorphous insulators on GaN and silicon carbide", "design": {"channel": "GaN", "host": "P", "guest": "Ta", "share": 0.4, "nitrogen": 0}, "what": "one periodic stack of amorphous P₀.₆Ta₀.₄O₂.₅ and GaN(0001), with two interfaces", "formula": "Ga120Ta12H18N120O84P18", "method": "Quenched from the melt with the learned potential PET-MAD, and partly relaxed in r²SCAN with the channel's inner planes held. The barriers use this stack's line-up, HSE06 edges for the channel, and dielectric-dependent PBE0 edges for the vibrating glass. The channel is two mirrored halves, whose backs are capped with hydrogen and face each other across a gap.", "check_against_measurements": {"summary": "Barriers for holes were compared with 18 photoemission values from three groups, mostly of simple oxides on GaN. A change of insulator within one group's values was 0.63 eV off, against 1.03 eV for predicting no change, but among the metal oxides alone it was hardly better than predicting no change. Barriers for electrons failed the same check (1.6 eV off, no better than no change), and oxynitrides, the interface's own dipole and the other properties are unchecked.", "properties": {"barrier for holes": {"bar": "missed, with an error in a change of 0.63 eV, where 0.5 was allowed and predicting no change gives 1.03", "least_change_taken_as_resolved": "0.65 eV"}}, "failed": {"barrier for electrons": "an error in a change of 1.63 eV, against a bar of 0.50 and 1.60 for predicting no change"}}, "caveats": ["The hybrid's gaps of these glasses can miss those of real films by about 2 eV either way. Silica's is 9.9 eV against a measured 8.9 (Afanas'ev and Stesmans, 2000), and MgO's barriers on GaN are 2.3 eV for holes and 0.1 for electrons, against a measured 1.2 and 2.8 (Supardan and colleagues, 2019)."], "caution": "Some of these results are doubtful; see the notes after them.", "quench_ps": 13.8, "barriers_ev": {"electrons": 2.597, "holes": 0.909}, "r2scan_gap_at_one_k_point_ev": 1.726, "largest_force_left_ev_angstrom": 0.128, "structure_from_learned_potential": {"lattice_angstrom": [[9.567, 5.524, 0.0], [-9.567, 5.524, 0.0], [0.0, 0.0, 46.839]], "sites_fractional": [["Ga", 0.9956, 0.4948, 0.5954], ["Ga", 0.1609, 0.8336, 0.6002], ["Ga", 0.0031, 0.0068, 0.5997], ["Ga", 0.17, 0.3349, 0.5977], ["Ga", 0.3266, 0.662, 0.5996], ["Ga", 0.3329, 0.1702, 0.5978], ["Ga", 0.5046, 0.5019, 0.5988], ["Ga", 0.6595, 0.8283, 0.5988], ["Ga", 0.5021, 0.0007, 0.5977], ["Ga", 0.6664, 0.3297, 0.5984], ["Ga", 0.8349, 0.665, 0.5975], ["Ga", 0.8374, 0.1677, 0.5981], ["N", 0.1621, 0.6693, 0.5853], ["N", 0.3311, 0.9994, 0.587], ["N", 0.1668, 0.1679, 0.5838], ["N", 0.3372, 0.5012, 0.5854], ["N", 0.4924, 0.8303, 0.5852], ["N", 0.5016, 0.334, 0.5853], ["N", 0.6705, 0.6679, 0.5848], ["N", 0.8305, 0.9944, 0.586], ["N", 0.6697, 0.166, 0.5845], ["N", 0.8282, 0.4964, 0.5841], ["N", 0.999, 0.8376, 0.5858], ["N", 0.0037, 0.3299, 0.5834], ["Ga", 0.1667, 0.6679, 0.5436], ["Ga", 0.3326, 0.9996, 0.544], ["Ga", 0.1662, 0.1667, 0.5429], ["Ga", 0.334, 0.5002, 0.5436], ["Ga", 0.4988, 0.8326, 0.5436], ["Ga", 0.5005, 0.3339, 0.5436], ["Ga", 0.6673, 0.667, 0.5434], ["Ga", 0.8331, 0.9987, 0.544], ["Ga", 0.6677, 0.1669, 0.5432], ["Ga", 0.832, 0.4992, 0.5428], ["Ga", 0.0002, 0.8345, 0.5438], ["Ga", 0.0005, 0.3321, 0.5426], ["N", 0.0, 0.5, 0.5299], ["N", 0.1667, 0.8333, 0.5299], ["N", 0.0, 0.0, 0.5299], ["N", 0.1667, 0.3333, 0.5299], ["N", 0.3333, 0.6667, 0.5299], ["N", 0.3333, 0.1667, 0.5299], ["N", 0.5, 0.5, 0.5299], ["N", 0.6667, 0.8333, 0.5299], ["N", 0.5, 0.0, 0.5299], ["N", 0.6667, 0.3333, 0.5299], ["N", 0.8333, 0.6667, 0.5299], ["N", 0.8333, 0.1667, 0.5299], ["Ga", 0.0, 0.5, 0.4881], ["Ga", 0.1667, 0.8333, 0.4881], ["Ga", 0.0, 0.0, 0.4881], ["Ga", 0.1667, 0.3333, 0.4881], ["Ga", 0.3333, 0.6667, 0.4881], ["Ga", 0.3333, 0.1667, 0.4881], ["Ga", 0.5, 0.5, 0.4881], ["Ga", 0.6667, 0.8333, 0.4881], ["Ga", 0.5, 0.0, 0.4881], ["Ga", 0.6667, 0.3333, 0.4881], ["Ga", 0.8333, 0.6667, 0.4881], ["Ga", 0.8333, 0.1667, 0.4881], ["N", 0.1667, 0.6667, 0.4745], ["N", 0.3333, 1.0, 0.4745], ["N", 0.1667, 0.1667, 0.4745], ["N", 0.3333, 0.5, 0.4745], ["N", 0.5, 0.8333, 0.4745], ["N", 0.5, 0.3333, 0.4745], ["N", 0.6667, 0.6667, 0.4745], ["N", 0.8333, 1.0, 0.4745], ["N", 0.6667, 0.1667, 0.4745], ["N", 0.8333, 0.5, 0.4745], ["N", 0.0, 0.8333, 0.4745], ["N", 1.0, 0.3333, 0.4745], ["Ga", 0.1667, 0.6667, 0.4327], ["Ga", 0.3333, 1.0, 0.4327], ["Ga", 0.1667, 0.1667, 0.4327], ["Ga", 0.3333, 0.5, 0.4327], ["Ga", 0.5, 0.8333, 0.4327], ["Ga", 0.5, 0.3333, 0.4327], ["Ga", 0.6667, 0.6667, 0.4327], ["Ga", 0.8333, 1.0, 0.4327], ["Ga", 0.6667, 0.1667, 0.4327], ["Ga", 0.8333, 0.5, 0.4327], ["Ga", 0.0, 0.8333, 0.4327], ["Ga", 1.0, 0.3333, 0.4327], ["N", 0.0, 0.5, 0.419], ["N", 0.1667, 0.8333, 0.419], ["N", 0.0, 0.0, 0.419], ["N", 0.1667, 0.3333, 0.419], ["N", 0.3333, 0.6667, 0.419], ["N", 0.3333, 0.1667, 0.419], ["N", 0.5, 0.5, 0.419], ["N", 0.6667, 0.8333, 0.419], ["N", 0.5, 0.0, 0.419], ["N", 0.6667, 0.3333, 0.419], ["N", 0.8333, 0.6667, 0.419], ["N", 0.8333, 0.1667, 0.419], ["Ga", 0.0, 0.5, 0.3772], ["Ga", 0.1667, 0.8333, 0.3772], ["Ga", 0.0, 0.0, 0.3772], ["Ga", 0.1667, 0.3333, 0.3772], ["Ga", 0.3333, 0.6667, 0.3772], ["Ga", 0.3333, 0.1667, 0.3772], ["Ga", 0.5, 0.5, 0.3772], ["Ga", 0.6667, 0.8333, 0.3772], ["Ga", 0.5, 0.0, 0.3772], ["Ga", 0.6667, 0.3333, 0.3772], ["Ga", 0.8333, 0.6667, 0.3772], ["Ga", 0.8333, 0.1667, 0.3772], ["N", 0.1667, 0.6667, 0.3636], ["N", 0.3333, 1.0, 0.3636], ["N", 0.1667, 0.1667, 0.3636], ["N", 0.3333, 0.5, 0.3636], ["N", 0.5, 0.8333, 0.3636], ["N", 0.5, 0.3333, 0.3636], ["N", 0.6667, 0.6667, 0.3636], ["N", 0.8333, 1.0, 0.3636], ["N", 0.6667, 0.1667, 0.3636], ["N", 0.8333, 0.5, 0.3636], ["N", 0.0, 0.8333, 0.3636], ["N", 1.0, 0.3333, 0.3636], ["H", 0.3333, 1.0, 0.3418], ["H", 0.1667, 0.1667, 0.3418], ["H", 0.3333, 0.5, 0.3418], ["H", 0.5, 0.8333, 0.3418], ["H", 0.6667, 0.6667, 0.3418], ["H", 0.6667, 0.1667, 0.3418], ["H", 0.8333, 0.5, 0.3418], ["H", 0.0, 0.8333, 0.3418], ["H", 1.0, 0.3333, 0.3418], ["Ga", 0.0012, 0.5003, 0.9998], ["Ga", 0.1692, 0.8305, 0.0015], ["Ga", 0.9982, 0.998, 0.0031], ["Ga", 0.1657, 0.333, 0.0019], ["Ga", 0.3321, 0.6664, 0.0001], ["Ga", 0.3221, 0.1574, 0.9978], ["Ga", 0.5016, 0.4978, 0.0003], ["Ga", 0.6692, 0.8342, 0.0021], ["Ga", 0.5053, 0.0037, 0.9983], ["Ga", 0.6677, 0.332, 0.0001], ["Ga", 0.8373, 0.6676, 0.998], ["Ga", 0.8335, 0.167, 0.0015], ["N", 0.168, 0.6633, 0.0149], ["N", 0.3372, 0.0008, 0.0124], ["N", 0.1662, 0.1671, 0.0146], ["N", 0.3344, 0.4993, 0.0137], ["N", 0.4999, 0.8358, 0.0133], ["N", 0.4945, 0.3257, 0.0114], ["N", 0.6705, 0.6652, 0.0137], ["N", 0.8328, 0.0011, 0.0148], ["N", 0.6665, 0.1664, 0.0147], ["N", 0.8324, 0.4993, 0.0132], ["N", 0.0017, 0.8318, 0.0144], ["N", 0.9994, 0.3338, 0.014], ["Ga", 0.167, 0.6659, 0.0558], ["Ga", 0.3347, 0.0007, 0.0547], ["Ga", 0.1675, 0.1671, 0.0559], ["Ga", 0.3338, 0.5005, 0.0554], ["Ga", 0.4995, 0.8342, 0.0551], ["Ga", 0.499, 0.3317, 0.0545], ["Ga", 0.668, 0.6662, 0.0553], ["Ga", 0.8331, 0.0004, 0.0562], ["Ga", 0.6661, 0.1663, 0.0557], ["Ga", 0.8334, 0.5003, 0.0549], ["Ga", 0.9997, 0.832, 0.0556], ["Ga", 0.9998, 0.3339, 0.0556], ["N", 0.0, 0.5, 0.0691], ["N", 0.1667, 0.8333, 0.0691], ["N", 0.0, 0.0, 0.0691], ["N", 0.1667, 0.3333, 0.0691], ["N", 0.3333, 0.6667, 0.0691], ["N", 0.3333, 0.1667, 0.0691], ["N", 0.5, 0.5, 0.0691], ["N", 0.6667, 0.8333, 0.0691], ["N", 0.5, 0.0, 0.0691], ["N", 0.6667, 0.3333, 0.0691], ["N", 0.8333, 0.6667, 0.0691], ["N", 0.8333, 0.1667, 0.0691], ["Ga", 0.0, 0.5, 0.1109], ["Ga", 0.1667, 0.8333, 0.1109], ["Ga", 0.0, 0.0, 0.1109], ["Ga", 0.1667, 0.3333, 0.1109], ["Ga", 0.3333, 0.6667, 0.1109], ["Ga", 0.3333, 0.1667, 0.1109], ["Ga", 0.5, 0.5, 0.1109], ["Ga", 0.6667, 0.8333, 0.1109], ["Ga", 0.5, 0.0, 0.1109], ["Ga", 0.6667, 0.3333, 0.1109], ["Ga", 0.8333, 0.6667, 0.1109], ["Ga", 0.8333, 0.1667, 0.1109], ["N", 0.1667, 0.6667, 0.1246], ["N", 0.3333, 1.0, 0.1246], ["N", 0.1667, 0.1667, 0.1246], ["N", 0.3333, 0.5, 0.1246], ["N", 0.5, 0.8333, 0.1246], ["N", 0.5, 0.3333, 0.1246], ["N", 0.6667, 0.6667, 0.1246], ["N", 0.8333, 1.0, 0.1246], ["N", 0.6667, 0.1667, 0.1246], ["N", 0.8333, 0.5, 0.1246], ["N", 0.0, 0.8333, 0.1246], ["N", 1.0, 0.3333, 0.1246], ["Ga", 0.1667, 0.6667, 0.1663], ["Ga", 0.3333, 1.0, 0.1663], ["Ga", 0.1667, 0.1667, 0.1663], ["Ga", 0.3333, 0.5, 0.1663], ["Ga", 0.5, 0.8333, 0.1663], ["Ga", 0.5, 0.3333, 0.1663], ["Ga", 0.6667, 0.6667, 0.1663], ["Ga", 0.8333, 1.0, 0.1663], ["Ga", 0.6667, 0.1667, 0.1663], ["Ga", 0.8333, 0.5, 0.1663], ["Ga", 0.0, 0.8333, 0.1663], ["Ga", 1.0, 0.3333, 0.1663], ["N", 0.0, 0.5, 0.18], ["N", 0.1667, 0.8333, 0.18], ["N", 0.0, 0.0, 0.18], ["N", 0.1667, 0.3333, 0.18], ["N", 0.3333, 0.6667, 0.18], ["N", 0.3333, 0.1667, 0.18], ["N", 0.5, 0.5, 0.18], ["N", 0.6667, 0.8333, 0.18], ["N", 0.5, 0.0, 0.18], ["N", 0.6667, 0.3333, 0.18], ["N", 0.8333, 0.6667, 0.18], ["N", 0.8333, 0.1667, 0.18], ["Ga", 0.0, 0.5, 0.2218], ["Ga", 0.1667, 0.8333, 0.2218], ["Ga", 0.0, 0.0, 0.2218], ["Ga", 0.1667, 0.3333, 0.2218], ["Ga", 0.3333, 0.6667, 0.2218], ["Ga", 0.3333, 0.1667, 0.2218], ["Ga", 0.5, 0.5, 0.2218], ["Ga", 0.6667, 0.8333, 0.2218], ["Ga", 0.5, 0.0, 0.2218], ["Ga", 0.6667, 0.3333, 0.2218], ["Ga", 0.8333, 0.6667, 0.2218], ["Ga", 0.8333, 0.1667, 0.2218], ["N", 0.1667, 0.6667, 0.2355], ["N", 0.3333, 1.0, 0.2355], ["N", 0.1667, 0.1667, 0.2355], ["N", 0.3333, 0.5, 0.2355], ["N", 0.5, 0.8333, 0.2355], ["N", 0.5, 0.3333, 0.2355], ["N", 0.6667, 0.6667, 0.2355], ["N", 0.8333, 1.0, 0.2355], ["N", 0.6667, 0.1667, 0.2355], ["N", 0.8333, 0.5, 0.2355], ["N", 0.0, 0.8333, 0.2355], ["N", 1.0, 0.3333, 0.2355], ["H", 0.3333, 1.0, 0.2572], ["H", 0.1667, 0.1667, 0.2572], ["H", 0.3333, 0.5, 0.2572], ["H", 0.5, 0.8333, 0.2572], ["H", 0.6667, 0.6667, 0.2572], ["H", 0.6667, 0.1667, 0.2572], ["H", 0.8333, 0.5, 0.2572], ["H", 0.0, 0.8333, 0.2572], ["H", 1.0, 0.3333, 0.2572], ["O", 0.9385, 0.7626, 0.6836], ["O", 0.1729, 0.4097, 0.8308], ["P", 0.5543, 0.652, 0.6556], ["O", 0.3356, 0.0432, 0.8306], ["Ta", 0.0269, 0.6763, 0.941], ["O", 0.9713, 0.2966, 0.6757], ["O", 0.1209, 0.0733, 0.7407], ["P", 0.8274, 0.1584, 0.7892], ["O", 0.6317, 0.2847, 0.6373], ["O", 0.6317, 0.9163, 0.8579], ["O", 0.4314, 0.3163, 0.8941], ["O", 0.5244, 0.021, 0.6371], ["O", 0.9198, 0.5043, 0.9091], ["O", 0.2023, 0.1912, 0.6822], ["Ta", 0.7523, 0.8997, 0.8314], ["O", 0.7212, 0.5281, 0.6951], ["O", 0.769, 0.5508, 0.8011], ["O", 0.3419, 0.5668, 0.7346], ["O", 0.5135, 0.5169, 0.9611], ["P", 0.1771, 0.4844, 0.7258], ["P", 0.7811, 0.6943, 0.6951], ["O", 0.4705, 0.3977, 0.7124], ["O", 0.2775, 0.4052, 0.9176], ["O", 0.7182, 0.204, 0.9167], ["Ta", 0.255, 0.2361, 0.7242], ["O", 0.3959, 0.5093, 0.8723], ["P", 0.1097, 0.0307, 0.9439], ["O", 0.0196, 0.3211, 0.9169], ["O", 0.9548, 0.4276, 0.6315], ["Ta", 0.0968, 0.4819, 0.6588], ["O", 0.2697, 0.7935, 0.8142], ["O", 0.874, 0.6727, 0.9593], ["O", 0.9344, 0.7765, 0.7638], ["O", 0.7227, 0.0221, 0.8056], ["Ta", 0.7482, 0.6637, 0.7728], ["O", 0.9881, 0.997, 0.9644], ["P", 0.2213, 0.8858, 0.8279], ["O", 0.5386, 0.6031, 0.7669], ["O", 0.4497, 0.614, 0.6778], ["Ta", 0.0652, 0.2177, 0.8421], ["O", 0.7636, 0.7399, 0.7235], ["O", 0.9688, 0.2091, 0.805], ["O", 0.0181, 0.5275, 0.9613], ["Ta", 0.1258, 0.9331, 0.767], ["O", 0.5227, 0.0252, 0.722], ["P", 0.6148, 0.4255, 0.7193], ["O", 0.3647, 0.1367, 0.7216], ["Ta", 0.8305, 0.4346, 0.8189], ["O", 0.0154, 0.5311, 0.8118], ["O", 0.1858, 0.8416, 0.8602], ["O", 0.8406, 0.1285, 0.6357], ["P", 0.3352, 0.1719, 0.8121], ["O", 0.3168, 0.1982, 0.6363], ["O", 0.3015, 0.5488, 0.7852], ["O", 0.1722, 0.8048, 0.9635], ["O", 0.1003, 0.8755, 0.8105], ["O", 0.1192, 0.8294, 0.6407], ["O", 0.4785, 0.1378, 0.6774], ["P", 0.2218, 0.7362, 0.8782], ["O", 0.1451, 0.3282, 0.9625], ["O", 0.5513, 0.0481, 0.9581], ["Ta", 0.5138, 0.6717, 0.9458], ["O", 0.8142, 0.1759, 0.9621], ["O", 0.7771, 0.2679, 0.7998], ["O", 0.2047, 0.1768, 0.8221], ["O", 0.7132, 0.1714, 0.6735], ["O", 0.5406, 0.5278, 0.6373], ["P", 0.1315, 0.3008, 0.9311], ["P", 0.4933, 0.1312, 0.7121], ["O", 0.6242, 0.2896, 0.7164], ["O", 0.7495, 0.7966, 0.797], ["O", 0.2063, 0.8596, 0.7486], ["O", 0.252, 0.107, 0.9598], ["O", 0.1876, 0.5424, 0.6957], ["O", 0.8289, 0.152, 0.7582], ["O", 0.6649, 0.7156, 0.8494], ["P", 0.9925, 0.7131, 0.6563], ["O", 0.0549, 0.0532, 0.6387], ["P", 0.59, 0.154, 0.655], ["O", 0.0802, 0.9118, 0.9247], ["P", 0.1843, 0.1866, 0.6499], ["O", 0.8394, 0.0339, 0.685], ["O", 0.0335, 0.615, 0.6701], ["P", 0.3832, 0.5189, 0.7628], ["O", 0.1547, 0.6029, 0.8601], ["O", 0.6821, 0.3111, 0.9607], ["O", 0.0827, 0.4935, 0.7462], ["O", 0.1721, 0.3168, 0.6388], ["P", 0.3377, 0.3695, 0.8878], ["P", 0.6881, 0.1826, 0.9499], ["O", 0.3289, 0.3603, 0.7593], ["O", 0.3573, 0.668, 0.9609], ["Ta", 0.5133, 0.7194, 0.8678], ["O", 0.1544, 0.3338, 0.7203], ["O", 0.6806, 0.4882, 0.7475], ["O", 0.9326, 0.0115, 0.8441], ["O", 0.1958, 0.2644, 0.8736], ["O", 0.2442, 0.5935, 0.6346], ["O", 0.4057, 0.6765, 0.8331], ["O", 0.4731, 0.2967, 0.8149], ["O", 0.1564, 0.7252, 0.9066], ["O", 0.3771, 0.7924, 0.8806], ["O", 0.5805, 0.7722, 0.6348], ["Ta", 0.8743, 0.3392, 0.8932], ["Ta", 0.2249, 0.5868, 0.8194], ["O", 0.8072, 0.3904, 0.858], ["O", 0.2964, 0.1015, 0.7823], ["O", 0.6605, 0.8216, 0.963], ["O", 0.106, 0.1511, 0.924], ["O", 0.9444, 0.2566, 0.8647], ["P", 0.8482, 0.1489, 0.6685], ["O", 0.5536, 0.7119, 0.9073], ["O", 0.8672, 0.6441, 0.6362], ["O", 0.7124, 0.7215, 0.6692]]}, "structure_after_r2scan": {"lattice_angstrom": [[9.567, 5.524, 0.0], [-9.567, 5.524, 0.0], [0.0, 0.0, 46.839]], "sites_fractional": [["Ga", 0.9947, 0.4942, 0.5959], ["Ga", 0.1604, 0.833, 0.6004], ["Ga", 0.0026, 0.0061, 0.6001], ["Ga", 0.1693, 0.3342, 0.5982], ["Ga", 0.3255, 0.6611, 0.6002], ["Ga", 0.3322, 0.1699, 0.5982], ["Ga", 0.5042, 0.5018, 0.5994], ["Ga", 0.6589, 0.8281, 0.599], ["Ga", 0.5012, 0.9998, 0.5978], ["Ga", 0.6654, 0.3287, 0.5989], ["Ga", 0.8344, 0.6647, 0.5977], ["Ga", 0.8366, 0.1671, 0.5982], ["N", 0.1613, 0.6686, 0.5854], ["N", 0.3304, 0.9992, 0.5871], ["N", 0.1661, 0.1676, 0.584], ["N", 0.3367, 0.5008, 0.5857], ["N", 0.4919, 0.8296, 0.5853], ["N", 0.5013, 0.3339, 0.5856], ["N", 0.6698, 0.6675, 0.5851], ["N", 0.8302, 0.9941, 0.5861], ["N", 0.669, 0.1655, 0.5846], ["N", 0.8272, 0.4956, 0.5843], ["N", 0.9987, 0.8372, 0.5859], ["N", 0.0032, 0.3298, 0.5837], ["Ga", 0.1667, 0.6678, 0.5438], ["Ga", 0.3324, 0.9995, 0.5442], ["Ga", 0.1661, 0.1668, 0.5431], ["Ga", 0.3339, 0.5002, 0.5439], ["Ga", 0.4986, 0.8324, 0.5437], ["Ga", 0.5005, 0.334, 0.5438], ["Ga", 0.6672, 0.667, 0.5436], ["Ga", 0.8331, 0.9986, 0.5441], ["Ga", 0.6676, 0.167, 0.5433], ["Ga", 0.8318, 0.4991, 0.5431], ["Ga", 0.0001, 0.8345, 0.544], ["Ga", 0.0007, 0.3322, 0.5428], ["N", 0.0, 0.5, 0.5299], ["N", 0.1667, 0.8333, 0.5299], ["N", 0.0, 0.0, 0.5299], ["N", 0.1667, 0.3333, 0.5299], ["N", 0.3333, 0.6667, 0.5299], ["N", 0.3333, 0.1667, 0.5299], ["N", 0.5, 0.5, 0.5299], ["N", 0.6667, 0.8333, 0.5299], ["N", 0.5, 0.0, 0.5299], ["N", 0.6667, 0.3333, 0.5299], ["N", 0.8333, 0.6667, 0.5299], ["N", 0.8333, 0.1667, 0.5299], ["Ga", 0.0, 0.5, 0.4881], ["Ga", 0.1667, 0.8333, 0.4881], ["Ga", 0.0, 0.0, 0.4881], ["Ga", 0.1667, 0.3333, 0.4881], ["Ga", 0.3333, 0.6667, 0.4881], ["Ga", 0.3333, 0.1667, 0.4881], ["Ga", 0.5, 0.5, 0.4881], ["Ga", 0.6667, 0.8333, 0.4881], ["Ga", 0.5, 0.0, 0.4881], ["Ga", 0.6667, 0.3333, 0.4881], ["Ga", 0.8333, 0.6667, 0.4881], ["Ga", 0.8333, 0.1667, 0.4881], ["N", 0.1667, 0.6667, 0.4745], ["N", 0.3333, 1.0, 0.4745], ["N", 0.1667, 0.1667, 0.4745], ["N", 0.3333, 0.5, 0.4745], ["N", 0.5, 0.8333, 0.4745], ["N", 0.5, 0.3333, 0.4745], ["N", 0.6667, 0.6667, 0.4745], ["N", 0.8333, 1.0, 0.4745], ["N", 0.6667, 0.1667, 0.4745], ["N", 0.8333, 0.5, 0.4745], ["N", 0.0, 0.8333, 0.4745], ["N", 1.0, 0.3333, 0.4745], ["Ga", 0.1667, 0.6667, 0.4327], ["Ga", 0.3333, 1.0, 0.4327], ["Ga", 0.1667, 0.1667, 0.4327], ["Ga", 0.3333, 0.5, 0.4327], ["Ga", 0.5, 0.8333, 0.4327], ["Ga", 0.5, 0.3333, 0.4327], ["Ga", 0.6667, 0.6667, 0.4327], ["Ga", 0.8333, 1.0, 0.4327], ["Ga", 0.6667, 0.1667, 0.4327], ["Ga", 0.8333, 0.5, 0.4327], ["Ga", 0.0, 0.8333, 0.4327], ["Ga", 1.0, 0.3333, 0.4327], ["N", 0.0, 0.5, 0.419], ["N", 0.1667, 0.8333, 0.419], ["N", 0.0, 0.0, 0.419], ["N", 0.1667, 0.3333, 0.419], ["N", 0.3333, 0.6667, 0.419], ["N", 0.3333, 0.1667, 0.419], ["N", 0.5, 0.5, 0.419], ["N", 0.6667, 0.8333, 0.419], ["N", 0.5, 0.0, 0.419], ["N", 0.6667, 0.3333, 0.419], ["N", 0.8333, 0.6667, 0.419], ["N", 0.8333, 0.1667, 0.419], ["Ga", 0.0, 0.5, 0.3772], ["Ga", 0.1667, 0.8333, 0.3772], ["Ga", 0.0, 0.0, 0.3772], ["Ga", 0.1667, 0.3333, 0.3772], ["Ga", 0.3333, 0.6667, 0.3772], ["Ga", 0.3333, 0.1667, 0.3772], ["Ga", 0.5, 0.5, 0.3772], ["Ga", 0.6667, 0.8333, 0.3772], ["Ga", 0.5, 0.0, 0.3772], ["Ga", 0.6667, 0.3333, 0.3772], ["Ga", 0.8333, 0.6667, 0.3772], ["Ga", 0.8333, 0.1667, 0.3772], ["N", 0.1667, 0.6667, 0.3636], ["N", 0.3333, 1.0, 0.3636], ["N", 0.1667, 0.1667, 0.3636], ["N", 0.3333, 0.5, 0.3636], ["N", 0.5, 0.8333, 0.3636], ["N", 0.5, 0.3333, 0.3636], ["N", 0.6667, 0.6667, 0.3636], ["N", 0.8333, 1.0, 0.3636], ["N", 0.6667, 0.1667, 0.3636], ["N", 0.8333, 0.5, 0.3636], ["N", 0.0, 0.8333, 0.3636], ["N", 1.0, 0.3333, 0.3636], ["H", 0.3333, 1.0, 0.3418], ["H", 0.1667, 0.1667, 0.3418], ["H", 0.3333, 0.5, 0.3418], ["H", 0.5, 0.8333, 0.3418], ["H", 0.6667, 0.6667, 0.3418], ["H", 0.6667, 0.1667, 0.3418], ["H", 0.8333, 0.5, 0.3418], ["H", 0.0, 0.8333, 0.3418], ["H", 1.0, 0.3333, 0.3418], ["Ga", 0.0022, 0.5021, 1.0], ["Ga", 0.1699, 0.8318, 0.0014], ["Ga", 0.9994, 0.9998, 0.0029], ["Ga", 0.1667, 0.3347, 0.002], ["Ga", 0.3335, 0.6682, 0.0001], ["Ga", 0.3231, 0.1592, 0.9978], ["Ga", 0.5027, 0.5, 0.0003], ["Ga", 0.6696, 0.8351, 0.0023], ["Ga", 0.5066, 0.0054, 0.9983], ["Ga", 0.6686, 0.3333, 0.0001], ["Ga", 0.8387, 0.6692, 0.9981], ["Ga", 0.8344, 0.1685, 0.0015], ["N", 0.1692, 0.665, 0.015], ["N", 0.3382, 0.0024, 0.0124], ["N", 0.1671, 0.1688, 0.0147], ["N", 0.3356, 0.501, 0.0138], ["N", 0.501, 0.8376, 0.0135], ["N", 0.4957, 0.3276, 0.0114], ["N", 0.6719, 0.6667, 0.0138], ["N", 0.8339, 0.0025, 0.0147], ["N", 0.6676, 0.1678, 0.0149], ["N", 0.8333, 0.5006, 0.0133], ["N", 0.0028, 0.8337, 0.0143], ["N", 0.0003, 0.3352, 0.0141], ["Ga", 0.1671, 0.6661, 0.0558], ["Ga", 0.3348, 0.0008, 0.0546], ["Ga", 0.1675, 0.1673, 0.0558], ["Ga", 0.3339, 0.5007, 0.0553], ["Ga", 0.4995, 0.8345, 0.0551], ["Ga", 0.499, 0.3319, 0.0544], ["Ga", 0.6682, 0.6664, 0.0553], ["Ga", 0.8332, 0.0006, 0.0561], ["Ga", 0.6662, 0.1664, 0.0557], ["Ga", 0.8334, 0.5005, 0.0549], ["Ga", 0.9998, 0.8322, 0.0555], ["Ga", 0.9998, 0.334, 0.0556], ["N", 0.0, 0.5, 0.0691], ["N", 0.1667, 0.8333, 0.0691], ["N", 0.0, 0.0, 0.0691], ["N", 0.1667, 0.3333, 0.0691], ["N", 0.3333, 0.6667, 0.0691], ["N", 0.3333, 0.1667, 0.0691], ["N", 0.5, 0.5, 0.0691], ["N", 0.6667, 0.8333, 0.0691], ["N", 0.5, 0.0, 0.0691], ["N", 0.6667, 0.3333, 0.0691], ["N", 0.8333, 0.6667, 0.0691], ["N", 0.8333, 0.1667, 0.0691], ["Ga", 0.0, 0.5, 0.1109], ["Ga", 0.1667, 0.8333, 0.1109], ["Ga", 0.0, 0.0, 0.1109], ["Ga", 0.1667, 0.3333, 0.1109], ["Ga", 0.3333, 0.6667, 0.1109], ["Ga", 0.3333, 0.1667, 0.1109], ["Ga", 0.5, 0.5, 0.1109], ["Ga", 0.6667, 0.8333, 0.1109], ["Ga", 0.5, 0.0, 0.1109], ["Ga", 0.6667, 0.3333, 0.1109], ["Ga", 0.8333, 0.6667, 0.1109], ["Ga", 0.8333, 0.1667, 0.1109], ["N", 0.1667, 0.6667, 0.1246], ["N", 0.3333, 1.0, 0.1246], ["N", 0.1667, 0.1667, 0.1246], ["N", 0.3333, 0.5, 0.1246], ["N", 0.5, 0.8333, 0.1246], ["N", 0.5, 0.3333, 0.1246], ["N", 0.6667, 0.6667, 0.1246], ["N", 0.8333, 1.0, 0.1246], ["N", 0.6667, 0.1667, 0.1246], ["N", 0.8333, 0.5, 0.1246], ["N", 0.0, 0.8333, 0.1246], ["N", 1.0, 0.3333, 0.1246], ["Ga", 0.1667, 0.6667, 0.1663], ["Ga", 0.3333, 1.0, 0.1663], ["Ga", 0.1667, 0.1667, 0.1663], ["Ga", 0.3333, 0.5, 0.1663], ["Ga", 0.5, 0.8333, 0.1663], ["Ga", 0.5, 0.3333, 0.1663], ["Ga", 0.6667, 0.6667, 0.1663], ["Ga", 0.8333, 1.0, 0.1663], ["Ga", 0.6667, 0.1667, 0.1663], ["Ga", 0.8333, 0.5, 0.1663], ["Ga", 0.0, 0.8333, 0.1663], ["Ga", 1.0, 0.3333, 0.1663], ["N", 0.0, 0.5, 0.18], ["N", 0.1667, 0.8333, 0.18], ["N", 0.0, 0.0, 0.18], ["N", 0.1667, 0.3333, 0.18], ["N", 0.3333, 0.6667, 0.18], ["N", 0.3333, 0.1667, 0.18], ["N", 0.5, 0.5, 0.18], ["N", 0.6667, 0.8333, 0.18], ["N", 0.5, 0.0, 0.18], ["N", 0.6667, 0.3333, 0.18], ["N", 0.8333, 0.6667, 0.18], ["N", 0.8333, 0.1667, 0.18], ["Ga", 0.0, 0.5, 0.2218], ["Ga", 0.1667, 0.8333, 0.2218], ["Ga", 0.0, 0.0, 0.2218], ["Ga", 0.1667, 0.3333, 0.2218], ["Ga", 0.3333, 0.6667, 0.2218], ["Ga", 0.3333, 0.1667, 0.2218], ["Ga", 0.5, 0.5, 0.2218], ["Ga", 0.6667, 0.8333, 0.2218], ["Ga", 0.5, 0.0, 0.2218], ["Ga", 0.6667, 0.3333, 0.2218], ["Ga", 0.8333, 0.6667, 0.2218], ["Ga", 0.8333, 0.1667, 0.2218], ["N", 0.1667, 0.6667, 0.2355], ["N", 0.3333, 1.0, 0.2355], ["N", 0.1667, 0.1667, 0.2355], ["N", 0.3333, 0.5, 0.2355], ["N", 0.5, 0.8333, 0.2355], ["N", 0.5, 0.3333, 0.2355], ["N", 0.6667, 0.6667, 0.2355], ["N", 0.8333, 1.0, 0.2355], ["N", 0.6667, 0.1667, 0.2355], ["N", 0.8333, 0.5, 0.2355], ["N", 0.0, 0.8333, 0.2355], ["N", 1.0, 0.3333, 0.2355], ["H", 0.3333, 1.0, 0.2572], ["H", 0.1667, 0.1667, 0.2572], ["H", 0.3333, 0.5, 0.2572], ["H", 0.5, 0.8333, 0.2572], ["H", 0.6667, 0.6667, 0.2572], ["H", 0.6667, 0.1667, 0.2572], ["H", 0.8333, 0.5, 0.2572], ["H", 0.0, 0.8333, 0.2572], ["H", 1.0, 0.3333, 0.2572], ["O", 0.9387, 0.7653, 0.6836], ["O", 0.1821, 0.4175, 0.8322], ["P", 0.5533, 0.6532, 0.656], ["O", 0.3436, 0.0498, 0.8316], ["Ta", 0.0282, 0.6769, 0.9408], ["O", 0.9696, 0.2957, 0.6759], ["O", 0.1263, 0.0798, 0.7419], ["P", 0.8425, 0.1686, 0.7887], ["O", 0.6285, 0.2808, 0.6378], ["O", 0.6376, 0.9244, 0.8568], ["O", 0.4386, 0.3284, 0.8973], ["O", 0.5231, 0.0173, 0.6372], ["O", 0.9231, 0.5038, 0.9093], ["O", 0.2003, 0.1904, 0.6825], ["Ta", 0.7601, 0.9071, 0.8309], ["O", 0.7219, 0.5306, 0.6951], ["O", 0.7738, 0.5552, 0.8007], ["O", 0.3423, 0.5701, 0.7348], ["O", 0.5156, 0.5221, 0.9612], ["P", 0.177, 0.4865, 0.7263], ["P", 0.7816, 0.6961, 0.6952], ["O", 0.4717, 0.4001, 0.7125], ["O", 0.2784, 0.4146, 0.9177], ["O", 0.7188, 0.205, 0.9167], ["Ta", 0.2575, 0.2402, 0.7244], ["O", 0.4038, 0.5173, 0.8729], ["P", 0.1121, 0.0362, 0.9437], ["O", 0.0186, 0.3237, 0.9178], ["O", 0.9522, 0.4296, 0.6321], ["Ta", 0.094, 0.4825, 0.6594], ["O", 0.2785, 0.8004, 0.8153], ["O", 0.8767, 0.6749, 0.9594], ["O", 0.941, 0.7824, 0.7643], ["O", 0.7371, 0.0307, 0.8045], ["Ta", 0.7535, 0.6678, 0.7724], ["O", 0.9905, 0.0022, 0.9643], ["P", 0.2294, 0.8926, 0.8286], ["O", 0.5424, 0.607, 0.7663], ["O", 0.4495, 0.6176, 0.6782], ["Ta", 0.0755, 0.2243, 0.8423], ["O", 0.7669, 0.7416, 0.7239], ["O", 0.9817, 0.2208, 0.8054], ["O", 0.0193, 0.5293, 0.9614], ["Ta", 0.1329, 0.9379, 0.7677], ["O", 0.5251, 0.0285, 0.7233], ["P", 0.616, 0.4268, 0.7192], ["O", 0.3658, 0.1379, 0.722], ["Ta", 0.8358, 0.4385, 0.8183], ["O", 0.0218, 0.5358, 0.8129], ["O", 0.1926, 0.8482, 0.8609], ["O", 0.8392, 0.1286, 0.6357], ["P", 0.3448, 0.1771, 0.8125], ["O", 0.3159, 0.1952, 0.6368], ["O", 0.3074, 0.5519, 0.7857], ["O", 0.1725, 0.8055, 0.9635], ["O", 0.1079, 0.8822, 0.8113], ["O", 0.1188, 0.8269, 0.641], ["O", 0.4755, 0.1306, 0.6777], ["P", 0.2297, 0.7433, 0.8786], ["O", 0.1485, 0.3338, 0.9628], ["O", 0.5538, 0.0504, 0.9583], ["Ta", 0.5153, 0.6755, 0.9454], ["O", 0.8159, 0.178, 0.9623], ["O", 0.7872, 0.2738, 0.7988], ["O", 0.2145, 0.1832, 0.8224], ["O", 0.7109, 0.1677, 0.6738], ["O", 0.54, 0.5283, 0.638], ["P", 0.1335, 0.3072, 0.9312], ["P", 0.4935, 0.1313, 0.7124], ["O", 0.6248, 0.291, 0.7155], ["O", 0.7517, 0.7972, 0.7971], ["O", 0.213, 0.8631, 0.7499], ["O", 0.253, 0.1093, 0.9601], ["O", 0.1849, 0.5434, 0.6961], ["O", 0.8499, 0.1615, 0.7578], ["O", 0.676, 0.725, 0.8502], ["P", 0.9907, 0.7125, 0.6565], ["O", 0.0539, 0.0511, 0.6391], ["P", 0.5874, 0.1496, 0.6552], ["O", 0.0829, 0.9177, 0.9246], ["P", 0.1836, 0.185, 0.6502], ["O", 0.8393, 0.0328, 0.6849], ["O", 0.0281, 0.6133, 0.6711], ["P", 0.387, 0.523, 0.7626], ["O", 0.1642, 0.6103, 0.8606], ["O", 0.6842, 0.3129, 0.9609], ["O", 0.0852, 0.4978, 0.747], ["O", 0.1716, 0.3149, 0.6391], ["P", 0.3449, 0.3784, 0.8886], ["P", 0.6902, 0.1847, 0.9497], ["O", 0.3326, 0.364, 0.7595], ["O", 0.3603, 0.6728, 0.9611], ["Ta", 0.523, 0.728, 0.8678], ["O", 0.1546, 0.3364, 0.7208], ["O", 0.6813, 0.4875, 0.7475], ["O", 0.9393, 0.0183, 0.8442], ["O", 0.2058, 0.2703, 0.8741], ["O", 0.2424, 0.5931, 0.6353], ["O", 0.4134, 0.6823, 0.8335], ["O", 0.4827, 0.3018, 0.8156], ["O", 0.1615, 0.7294, 0.907], ["O", 0.385, 0.8006, 0.8815], ["O", 0.5787, 0.7719, 0.6349], ["Ta", 0.8745, 0.3398, 0.8925], ["Ta", 0.2325, 0.5927, 0.8198], ["O", 0.8091, 0.3916, 0.8574], ["O", 0.3062, 0.1056, 0.7829], ["O", 0.6603, 0.8232, 0.9634], ["O", 0.1108, 0.1581, 0.9243], ["O", 0.9536, 0.2618, 0.8653], ["P", 0.847, 0.1478, 0.6684], ["O", 0.5634, 0.7239, 0.9074], ["O", 0.8649, 0.6451, 0.6365], ["O", 0.7112, 0.7246, 0.6699]]}, "definitions": "The barrier for holes is the channel's valence edge less the insulator's, and that for electrons is the insulator's conduction edge less the channel's. By our own rule, the glass's valence edge passes over one filled level for every 20 anions, which in oxides usually puts it 0.2 to 0.7 eV under the highest, and with nitrogen can put it further. Its conduction edge passes over up to as many empty levels that are spread over fewer than ten atoms.", "notes_on_the_results": {"known_limit": "Against 12 measured cases on GaN and SiC, ten of this method's conduction edges were within about 0.8 eV, as often high as low. MgO's was about 3 eV too low, and that of an oxide of Al and Ti 1.5 eV too high. So a change in the barrier for electrons between insulators was no better than predicting none. "}, "run_times": ["r²SCAN and HSE06 on the channel's crystal (4 atoms): 11 s on 16 vCPUs (Intel Xeon).", "melt, quench and vibrations of the glass with PET-MAD, 6 runs (105 atoms): 1,530 to 1,684 s each on 4 vCPUs (AMD EPYC).", "r²SCAN relaxation of the glass in the DFT code, 6 runs (105 atoms): 184 to 747 s each on 16 vCPUs (AMD EPYC).", "levels of the glass in the DFT code, once with HSE06 and twice with dielectric-dependent PBE0, 6 runs (105 atoms): 225 to 333 s each on 16 vCPUs (AMD EPYC).", "melt and quench of the insulator on the channel with PET-MAD, 10 runs (282 atoms): 1,010 to 1,637 s each on 16 vCPUs (AMD EPYC, Intel Xeon).", "r²SCAN relaxation of the stack in the DFT code, 10 runs (372 atoms): 543 to 917 s each on 16 vCPUs (AMD EPYC)."]}